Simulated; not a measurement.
{"material": "A free film of tetragonal (P4₂/nmc) Hf0.5Zr0.5O2 with (101) faces, 5 layers of cations thick, at its crystal's own lattice, with 4 × (O replaced by NH) on each face of the cell", "series": ["A free film of tetragonal (P4₂/nmc) Hf0.5Zr0.5O2 with (101) faces, 5 layers of cations thick, at its crystal's own lattice, with both faces ended alike. What changes is the ending.", "A free film of a compound in the phase tetragonal (P4₂/nmc) with (101) faces, 5 layers of cations thick, at its crystal's own lattice, with 4 × (O replaced by NH) on each face of the cell. What changes is the compound.", "A free film of Hf0.5Zr0.5O2 with faces that come from the fluorite cube's {111}, 5 layers of cations thick, at its crystal's own lattice, with 4 × (O replaced by NH) on each face of the cell. What changes is the phase and its face.", "A free film of tetragonal (P4₂/nmc) Hf0.5Zr0.5O2 with (101) faces, 5 layers of cations thick, at its crystal's own lattice, with n × (O replaced by NH) on each face of the cell. What changes is the number n."], "method": "Plane-wave PAW DFT in VASP 6.6.1, with static nuclei and a 600 eV cutoff, on a neutral periodic film of Hf10Zr10O32N8H8 with 14 Å of vacuum and a dipole correction. It was cut from the crystal's r²SCAN+rVV10 structure (indexed on a cell of 3.580, 3.580 and 5.181 Å at 90.0°, 90.0° and 90.0°), with a face of 7.159 × 7.243 Å at 60.4°. Hf and Zr fill alternate planes, which cross the film. Energies are on a 1×2 k-mesh that is shifted off Γ. Levels are on a 2×2 one with Γ, which can miss a band's edge, and so are HSE06's energies, as differences from r²SCAN+rVV10's. One-shot HSE06 is HSE06's energy and levels on r²SCAN+rVV10's orbitals, without self-consistency. There is no vibrational energy, substrate or electrode. The learned potential PET-MAD, with an electrostatic term of ours, relaxed 1599 arrangements of a face on 1 cut of the crystal, with the inside held, and then 48 whole films. It also relaxed 7 starts made from the forms that like films take at another thickness or strain, in a smaller cell or in a like compound, or from its own with Hf and Zr exchanged. This film comes from such a start. With steps from PET-MAD, r²SCAN+rVV10 relaxed 8 structures, and this is the lowest that keeps the phase. The others ended +0.32, +0.34, +0.35, +0.36, +0.57, +0.58 and +0.69 eV from it. No larger cell was searched, and no other phase unless this film or a like one fell into it. Every atom was free, with no symmetry. The other functionals' values are single points on that structure and on its crystal's. By our own marks, a film keeps its phase if at most a twentieth of its middle layers' bonds break, as few are new, and as vectors they lie within 0.3 Å of the crystal's on average, and keep 40% of the differences between their lengths. A bond that moves by over 1.2 Å counts as broken.", "known_errors": ["We have no measured energy for this sort of ending.", "The crystals' ionisation energies in HSE06, one-shot or self-consistent, against 9 from photoemission on oxides and GaN: 7% off on average (our mark is 10%), and 3 are too large in size; the changes between them are 71% off (mark 50%), and 24 of 27 go the right way. This missed our marks.", "A search with twice the effort, from another seed, found a lower form, by over 0.02 J/m², in 3 of 34 films with an ending or moved ions that keep their phase. The largest gain was 0.09 J/m², or 8% of their mean surface energy.", "The records give the forms so found, but a film with no such start may have missed as much.", "With hydrogen on the faces, the levels depend on which of several nearly tied arrangements is lowest. In 33 of our first 94 watered films with several forms, those within 0.1 eV of each other differed by over 0.5 eV in the vacuum's step, and by up to 1.9 eV, or 30% of an ionisation energy.", "In PBEsol, Quantum ESPRESSO's energies for each area differ from VASP's by 1.1% on average, in 82 of our bare films.", "On average over the 306 of our bare Hf0.5Zr0.5O2 films that had both, one-shot HSE06 differs from self-consistent HSE06 by 0.2% in the energy for each area, +0.05 eV (+0.6%) in the ionisation energy and +0.13 eV (+2.4%) in the gap."], "doubts": ["Some of these results are doubtful; see the notes after them."], "thickness_at_the_crystal's_density_nm": 1.47, "r²SCAN+rVV10_phase": "Of the 64 bonds that its middle has as cut, it has broken 1, and it has made 0 new. As vectors they lie 0.17 Å from the crystal's, and have 112% of the differences between their lengths. The coordination there is 6.3. So it keeps its phase.", "energies": {"about": "The film's energy over that of its crystal and the gases, for the area of its two faces, so it's their mean. The cell takes up 8 NH3 and gives off 8 H2O, as free molecules at 0 K.", "surface_energy_J_per_m2": {"r²SCAN+rVV10": 3.023, "r²SCAN": 2.807, "PBEsol": 2.554, "LDA": 2.837, "one-shot HSE06": 2.559, "spread_as_percent_of_the_main_value": 16}, "the_compound's_usual_phase": "monoclinic (P2₁/c)", "the_film's_energy_over_that_phase's_crystal_and_the_gases_meV_per_cation": {"r²SCAN+rVV10": 945.6, "r²SCAN": 904.1, "PBEsol": 825.2, "LDA": 882.8, "one-shot HSE06": 846.0}, "its_own_crystal's_part_of_that_meV_per_cation": {"r²SCAN+rVV10": 94.9, "r²SCAN": 114.1, "PBEsol": 106.6, "LDA": 84.7, "one-shot HSE06": 125.9}, "coverage": "8.87 × (O replaced by NH) per nm²", "energy_of_the_change_from_the_bare_film_eV": {"for": "each (O replaced by NH)", "r²SCAN+rVV10": 1.066, "r²SCAN": 1.077, "PBEsol": 0.94, "LDA": 0.98, "one-shot HSE06": 0.97, "methods_agree_on_the_sign": "yes"}}, "r²SCAN+rVV10_stress": {"about": "The film's stress beyond its crystal's, as the mean of its two faces. It's positive where a face would shrink, and x is along the cell's first axis.", "surface_stress_N_per_m": {"xx": 1.62, "yy": 2.34, "xy": 0.14}}, "levels_eV": {"the_top's_vacuum_over_the_bottom's": {"r²SCAN+rVV10": 0.03, "r²SCAN": 0.03, "PBEsol": 0.03, "LDA": 0.02}, "about_the_edges": "Against the vacuum beside each face. The film's own edges are its last filled and first empty levels, wherever in the film they lie. The crystal's edges are those of the bulk, placed by the mean potential at the middle layers' cations, so they leave out surface states and confinement.", "the_film's_own_edges": {"r²SCAN+rVV10": {"top": {"ionisation_energy": 5.39, "electron_affinity": 1.27}, "bottom": {"ionisation_energy": 5.36, "electron_affinity": 1.24}, "gap": 4.12}, "one-shot HSE06": {"top": {"ionisation_energy": 5.98, "electron_affinity": 0.82}, "bottom": {"ionisation_energy": 5.95, "electron_affinity": 0.79}, "gap": 5.16}}, "the_crystal's_edges": {"r²SCAN+rVV10": {"top": {"ionisation_energy": 5.94, "electron_affinity": 1.12}, "bottom": {"ionisation_energy": 5.91, "electron_affinity": 1.09}, "gap": 4.82}, "one-shot HSE06": {"top": {"ionisation_energy": 6.64, "electron_affinity": 0.61}, "bottom": {"ionisation_energy": 6.61, "electron_affinity": 0.58}, "gap": 6.03}}, "change_in_the_crystal's_ionisation_energy_from_the_bare_film_as_the_faces'_mean": {"r²SCAN+rVV10": -1.71, "one-shot HSE06": -1.71, "methods_agree_on_the_sign": "yes"}}, "r²SCAN+rVV10_structure": {"about": "Coordinations are Hoppe's effective ones, with their weighted bond lengths. An anion's charge is Bader's, with its hydrogens'. A face's anions are those down to 1.2 Å under its outer layer of cations.", "space_group_within_0.05_A": "P1", "its_cut_leaves_two_like_faces": true, "the_crystal": {"coordination": 6.7, "bond_A": 2.15, "bader_charge_e": 2.68, "anions": ["8 O on 4 cations at 2.22 Å, -1.34 e"]}, "layers_of_cations_from_the_top": {"coordination": [5.8, 6.3, 6.3, 6.2, 5.8], "bond_A": [2.138, 2.144, 2.132, 2.145, 2.136], "bader_charge_e": [2.55, 2.63, 2.67, 2.63, 2.55]}, "spacings_between_them_A": [2.882, 2.987, 2.991, 2.89], "their_changes_from_the_crystal's_percent": [-2.1, 1.4, 1.6, -1.9], "each_face's_anions_and_any_foreign_ones_inside": {"top": ["1 N on 4 cations at 2.12 Å, -1.67 e", "2 NH2 on 2 cations at 2.34 Å, -0.66 e", "4 O on 3 cations at 2.15 Å, -1.34 e", "1 O on 4 cations at 2.20 Å, -1.35 e"], "bottom": ["1 N on 4 cations at 2.12 Å, -1.67 e", "2 NH2 on 2 cations at 2.32 Å, -0.65 e", "4 O on 3 cations at 2.14 Å, -1.34 e", "1 O on 4 cations at 2.21 Å, -1.35 e"], "inside": ["2 N on 4 cations at 2.19 Å, -1.67 e"]}, "cell_A": [[7.159, 0.0, 0.0], [3.58, 6.297, 0.0], [0.0, 0.0, 30.2]], "fractional_positions": {"H": "0.1823 0.7572 0.7685; 0.4350 0.5837 0.7633; 0.5545 0.8594 0.7620; 0.4219 0.1159 0.7615; 0.4678 0.5358 0.2406; 0.3417 0.7920 0.2398; 0.9586 0.0601 0.2364; 0.8806 0.8859 0.2315", "N": "0.2975 0.6703 0.7458; 0.4937 0.9866 0.7412; 0.0944 0.7770 0.6654; 0.8097 0.3742 0.6249; 0.1084 0.2798 0.3750; 0.7995 0.8765 0.3338; 0.4090 0.6655 0.2608; 0.9089 0.9730 0.2542", "O": "0.9478 0.0970 0.7230; 0.9153 0.6158 0.7199; 0.5654 0.3180 0.6978; 0.1458 0.2590 0.6804; 0.5698 0.7130 0.6722; 0.6741 0.9964 0.6376; 0.2649 0.9592 0.6220; 0.2974 0.4100 0.6209; 0.9244 0.6392 0.5832; 0.4517 0.6107 0.5777; 0.9372 0.0418 0.5689; 0.4761 0.0505 0.5679; 0.0904 0.2845 0.5325; 0.5849 0.2855 0.5270; 0.1449 0.7035 0.5197; 0.6409 0.7204 0.5182; 0.2750 0.9423 0.4829; 0.7796 0.9443 0.4798; 0.8093 0.3677 0.4729; 0.2874 0.3622 0.4673; 0.4539 0.5955 0.4319; 0.8981 0.6112 0.4308; 0.9829 0.0457 0.4224; 0.4862 0.0184 0.4171; 0.6306 0.2480 0.3791; 0.1523 0.6871 0.3779; 0.6026 0.6570 0.3628; 0.2032 0.9396 0.3283; 0.3303 0.3936 0.3188; 0.8050 0.3427 0.3010; 0.4614 0.0277 0.2801; 0.9698 0.5613 0.2766", "Zr": "0.7790 0.9523 0.6995; 0.2590 0.9350 0.6928; 0.1164 0.2693 0.5998; 0.6166 0.2577 0.5949; 0.4623 0.5855 0.4990; 0.9561 0.5757 0.4989; 0.8114 0.9007 0.4025; 0.2935 0.8957 0.3957; 0.1387 0.2436 0.3079; 0.6492 0.1642 0.3056", "Hf": "0.2325 0.4889 0.6937; 0.8043 0.4091 0.6917; 0.6113 0.7598 0.6044; 0.1363 0.7498 0.5969; 0.9627 0.0730 0.5014; 0.4658 0.0705 0.5010; 0.8005 0.3961 0.4050; 0.3142 0.3798 0.4009; 0.1222 0.7157 0.3072; 0.6603 0.7000 0.3006"}}, "notes_on_the_results": {"doubts": ["The bare film that its change counts from is only metastable, 0.03 J/m² over one that has left the phase, in r²SCAN+rVV10."]}, "run_times": ["a crystal's r²SCAN+rVV10 relaxation in VASP, with steps from PET-MAD, 5 runs (12 to 24 atoms): 246 to 776 s each on 16 vCPUs (AMD EPYC, Intel Xeon).", "a search of the faces with the learned potential PET-MAD, 5 runs (60 to 68 atoms): 301 to 830 s each on 16 vCPUs (AMD EPYC, Intel Xeon).", "a film's r²SCAN+rVV10 relaxation in VASP, with steps from PET-MAD, 14 runs (60 to 68 atoms): 657 to 1,944 s each on 16 vCPUs (AMD EPYC, Intel Xeon).", "relaxations with the learned potential PET-MAD, 5 runs (60 to 68 atoms): 57 to 95 s each on 8 vCPUs (AMD EPYC, Intel Xeon).", "a film's single points in VASP, in r²SCAN+rVV10, r²SCAN, PBEsol and the LDA, with Bader's charges by critic2, 2 runs (60 to 68 atoms): 989 to 1,075 s each on 16 vCPUs (AMD EPYC).", "a film's one-shot HSE06 single point in VASP, after one in r²SCAN+rVV10, 2 runs (60 to 68 atoms): 1,426 to 1,968 s each on 16 vCPUs (AMD EPYC).", "a crystal's single points in VASP, in r²SCAN+rVV10, r²SCAN, PBEsol and the LDA, with Bader's charges by critic2 (12 atoms): 261 s on 8 vCPUs (AMD EPYC).", "a crystal's one-shot HSE06 single point in VASP, after one in r²SCAN+rVV10, 3 runs (12 atoms): 203 to 313 s each on 8 vCPUs (AMD EPYC).", "a crystal's single points in VASP, in r²SCAN+rVV10, r²SCAN, PBEsol and the LDA, with Bader's charges by critic2, 2 runs (12 atoms): 192 to 322 s each on 16 vCPUs (AMD EPYC).", "a molecule's r²SCAN+rVV10 relaxation in VASP, and its single points in the other functionals, 2 runs (3 to 4 atoms): 344 to 457 s each on 16 vCPUs (AMD EPYC, Intel Xeon)."]}